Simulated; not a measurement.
{"formula": "RbLaHgTe3", "space_group": "Cmcm", "property": "effective masses", "method": {"name": "r²SCAN+rVV10 without spin–orbit coupling or phonons, as the bare bands' conductivity masses, averaged over each edge's carriers at 300 K", "program": "The DFT code and BoltzTraP2 26.3.1", "known_error": "In our tests against HSE06 with spin–orbit coupling, r²SCAN's mean masses were 8% off for the electrons of 12 semiconductors and 13% off for the holes of nine, which were mostly too light."}, "notes": ["A carrier's mass is the harmonic mean over directions.", "The distance to the next band is the least at one k-point, among the states within 0.1 eV of the edge.", "Spin–orbit coupling on its heavy atoms can change the masses markedly.", "The remaining notes are on the crystal's structure and ground state.", "The gap in r²SCAN+rVV10 is typically 20 to 30% too narrow, by our tests.", "With spin–orbit coupling a gap in r²SCAN+rVV10 is usually too narrow, so it needn't be nearer the real one than the gap without."], "structure": {"cell": {"a": 4.621, "b": 15.892, "c": 12.085}, "sites": [["Rb", "4c", 0, 0.2482, 0.25], ["La", "4a", 0, 0, 0], ["Hg", "4c", 0, 0.5401, 0.25], ["Te", "4c", 0, 0.9266, 0.25], ["Te", "8f", 0, 0.3636, 0.5555]], "relaxed_in": "r²SCAN+rVV10", "starting_structure": "a calculated one from the Alexandria database"}, "values": {"electron_mass_mₑ": 0.26, "electron_masses_by_direction_mₑ": {"along a": 0.19, "along c": 0.28, "along b": 0.39}, "electron_density_of_states_mass_mₑ": 0.25, "effective_density_of_conduction_states_at_300_K_per_cm3": 3.2e+18, "conduction_bottom_at": "Γ", "distance_to_the_next_conduction_band_eV": 0.73, "hole_mass_mₑ": 0.61, "hole_masses_by_direction_mₑ": {"along a": 0.26, "along b": 1.6, "along c": 2.1}, "hole_density_of_states_mass_mₑ": 0.86, "effective_density_of_valence_states_at_300_K_per_cm3": 2e+19, "valence_top_at": "Γ", "distance_to_the_next_valence_band_eV": 0.03}, "ground_state": {"method": "r²SCAN+rVV10", "program": "dft", "energy_above_hull_meV_per_atom": 0, "magnetic_order": "none"}, "run_times": {"this_property": ["r²SCAN+rVV10 single point with band energies, 6 runs (12 atoms, 24 k-points): from 15 s (bands at 34 k-points) to 40 s (bands at 320 k-points) on 16 vCPUs (Intel Xeon), summing to 2.9 min.", "BoltzTraP2, band interpolation and Boltzmann transport (12 atoms, 7 bands, 543 irreducible k-points): 13 s on 4 vCPUs (AMD EPYC).", "Together these used 46 vCPU-minutes."]}}